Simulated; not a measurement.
{"material": "amorphous Al₆₄Zn₂₉Ca₇ oxide", "family": "silicate glasses and oxynitrides", "design": {"base": "Al", "second": "Ca", "second_percent": 7, "third": "Zn", "third_percent": 29, "fourth": null, "fourth_percent": 0, "nitrogen": 0}, "nominal_atomic_percent": {"Al": 27.59, "Ca": 3.02, "O": 56.9, "Zn": 12.5}, "method": "One cell of this glass, which learned potentials quenched from the melt and DFT then relaxed. One cell's values scatter about the glass's. Springs kept the hot anions from pairing. So fast a quench leaves more disorder than a real glass has, and the composition may really crystallise or unmix. VASP then calculated the cells in r²SCAN+rVV10 at one k-point, without spin. A cell counts as relaxed if no force is over 0.15 eV/Å. A learned potential proposes how the ions follow a strain or a field, and directions in which it slides are pinned. That can leave one cell's modulus a fifth too high. The moduli are Voigt's averages, an upper bound. Neighbours are counted within 1.32 times the cation's usual distance to its three nearest anions, and their means are over the cations. The mean bond length averages each kind of bond's median. The formation energy is from the elements' crystals and molecules, whose runs had their own cutoff and k-meshes, with no correction. The electrons' responses are plain r²SCAN's. The spectrum is of independent electrons on a finer mesh, with the empty bands raised by HSE06's shift. Tauc's line is fitted where α is 30,000 to 200,000 per cm, and no gap is given where it ends well below the cells' lowest transitions. The index is at 633 nm, from ε∞ in a finite field, with that spectrum's dispersion.", "check_against_measurements": {"summary": "Against measurements on dense films and bulk glasses of oxides and oxynitrides, this method's mean error, and its root-mean-square error in a change, were: density 1% low and 5% (45 cases); Young's modulus 18% low and 21% (29 cases); index 1% high and 3% (34 cases); dielectric constant κ 3% low and 37% (76 cases); Tauc gap 13% low and 23% (31 cases, and 1 with no value). Over amorphous materials of all sorts, they were 1% high and 2% for 50 bond lengths, and 1% high and 13% for 53 coordination numbers. No formation energy or thermal conductivity was compared.", "properties": {"density": {"bar": "met", "least_change_taken_as_resolved": "12%"}, "Young's modulus": {"bar": "missed, with an error in a change of 21% (23% among films), against a bar of 11% and 64% for predicting no change", "least_change_taken_as_resolved": "26%"}, "refractive index": {"bar": "missed, with an error in a change of 4.1% among films, against a bar of 3.5% and 19% for predicting no change", "least_change_taken_as_resolved": "7%"}, "dielectric constant κ": {"bar": "missed, with an error in a change of 37% (45% among films), against a bar of 15% and 90% for predicting no change", "least_change_taken_as_resolved": "45%"}, "Tauc gap": {"bar": "missed, with an error in a change of 23%, against a bar of 9% and 39% for predicting no change", "least_change_taken_as_resolved": "26%"}, "mean bond length": {"bar": "missed, with an error in a change of 2.7% among films, against a bar of 2% and 22% for predicting no change", "least_change_taken_as_resolved": "4%"}, "mean coordination number": {"bar": "missed, with an error in a change of 13% (15% among films), against a bar of 10% and 69% for predicting no change", "least_change_taken_as_resolved": "17%"}}}, "atoms_in_the_cell": {"Al": 28, "Ca": 3, "O": 57, "Zn": 12}, "density_g_per_cm3": 3.863, "youngs_modulus_gpa": 125.04, "mean_coordination": 4.767, "mean_bond_length_angstrom": 1.936, "formation_energy_ev_per_atom": -2.845, "static_dielectric_constant": 11.544, "refractive_index": 1.765, "tauc_gap_ev": 4.247, "bulk_modulus_gpa": 95.994, "shear_modulus_gpa": 48.733, "electronic_dielectric_constant": 3.055, "hse06_gap_between_levels_at_gamma_ev": 4.657, "failures": [], "structure_from_the_learned_potential": {"cubic_cell_side_angstrom": 10.352, "positions_angstrom": {"Al": [[5.603, 6.823, 7.685], [1.912, 7.589, 3.809], [10.147, 2.524, 1.106], [5.265, 7.471, 4.962], [8.52, 4.806, 1.134], [8.347, 5.531, 7.066], [4.219, 2.811, 2.871], [5.65, 8.352, 2.421], [8.256, 9.926, 1.493], [1.566, 2.209, 3.376], [3.088, 6.444, 6.142], [1.326, 2.117, 8.486], [10.003, 7.593, 5.432], [5.935, 9.568, 8.215], [8.202, 0.005, 4.975], [5.164, 10.074, 5.694], [5.834, 3.835, 7.618], [4.38, 1.314, 8.742], [2.296, 0.526, 6.027], [4.339, 8.782, 0.11], [10.188, 2.107, 5.667], [1.96, 8.439, 8.315], [3.704, 5.901, 1.81], [0.926, 5.309, 1.768], [6.207, 5.104, 3.094], [3.329, 3.267, 5.901], [3.647, 10.186, 3.219], [0.194, 4.808, 9.287]], "Ca": [[8.581, 7.435, 2.714], [1.563, 0.043, 0.723], [8.36, 1.896, 8.843]], "O": [[0.298, 3.606, 4.833], [0.332, 1.306, 2.351], [9.35, 3.86, 10.191], [2.662, 4.765, 6.494], [9.678, 5.512, 2.455], [1.042, 1.035, 4.831], [9.81, 9.171, 1.124], [5.038, 3.18, 6.211], [7.535, 3.97, 7.259], [7.178, 4.172, 4.18], [1.288, 3.542, 1.758], [5.658, 8.487, 6.541], [2.95, 3.093, 4.197], [0.119, 8.015, 3.781], [5.12, 10.343, 9.726], [10.23, 2.001, 7.4], [5.191, 5.22, 8.556], [0.832, 5.948, 0.125], [5.003, 6.143, 6.141], [0.236, 1.604, 9.975], [3.501, 5.001, 0.328], [4.583, 7.351, 1.356], [8.691, 1.705, 4.929], [2.214, 9.17, 3.004], [6.684, 0.51, 5.619], [1.291, 6.868, 5.606], [8.539, 6.48, 0.397], [7.613, 9.999, 8.483], [4.766, 0.312, 7.358], [1.635, 3.845, 8.974], [3.663, 0.309, 4.959], [5.608, 2.615, 8.895], [1.909, 9.606, 7.058], [2.969, 1.37, 2.52], [3.495, 7.332, 4.635], [7.048, 8.616, 1.359], [5.687, 1.952, 3.385], [0.213, 8.199, 8.593], [5.288, 9.085, 4.026], [7.401, 6.774, 7.885], [4.516, 4.716, 2.879], [8.393, 9.87, 3.291], [8.852, 3.234, 2.136], [9.127, 9.092, 5.888], [7.601, 1.085, 0.92], [2.501, 2.054, 6.927], [4.611, 2.69, 1.084], [6.758, 4.84, 1.404], [8.925, 6.186, 5.48], [2.136, 6.262, 2.587], [4.618, 9.766, 1.726], [2.787, 1.534, 9.47], [2.981, 7.047, 7.824], [2.691, 8.82, 9.892], [6.27, 6.868, 3.509], [9.969, 5.298, 7.737], [5.457, 7.993, 9.13]], "Zn": [[3.084, 5.339, 8.789], [7.428, 2.185, 2.68], [10.122, 7.616, 0.007], [9.059, 9.023, 7.844], [6.597, 2.493, 5.181], [7.129, 7.338, 9.939], [5.622, 1.025, 0.987], [5.413, 4.185, 0.063], [0.728, 4.967, 6.166], [0.228, 9.931, 3.277], [2.764, 3.108, 0.365], [9.073, 4.374, 4.017]]}}, "structure_relaxed_by_dft": {"cubic_cell_side_angstrom": 10.341, "positions_angstrom": {"Al": [[5.604, 6.814, 7.68], [1.914, 7.585, 3.807], [10.131, 2.514, 1.109], [5.27, 7.469, 4.964], [8.508, 4.802, 1.129], [8.342, 5.525, 7.059], [4.214, 2.805, 2.871], [5.645, 8.352, 2.422], [8.244, 9.916, 1.485], [1.557, 2.214, 3.373], [3.09, 6.44, 6.132], [1.322, 2.115, 8.476], [9.995, 7.58, 5.414], [5.919, 9.553, 8.208], [8.193, 0.002, 4.959], [5.165, 10.071, 5.683], [5.832, 3.828, 7.614], [4.368, 1.307, 8.728], [2.295, 0.527, 6.023], [4.328, 8.77, 0.113], [10.175, 2.102, 5.653], [1.95, 8.425, 8.308], [3.701, 5.899, 1.815], [0.925, 5.307, 1.774], [6.197, 5.1, 3.101], [3.326, 3.266, 5.894], [3.641, 10.189, 3.212], [0.195, 4.806, 9.276]], "Ca": [[8.566, 7.429, 2.7], [1.576, 0.054, 0.719], [8.361, 1.878, 8.846]], "O": [[0.306, 3.599, 4.819], [0.328, 1.299, 2.349], [9.343, 3.857, 10.18], [2.666, 4.763, 6.488], [9.661, 5.514, 2.447], [1.048, 1.04, 4.829], [9.801, 9.164, 1.121], [5.032, 3.178, 6.209], [7.532, 3.963, 7.251], [7.167, 4.16, 4.18], [1.28, 3.538, 1.762], [5.654, 8.478, 6.54], [2.949, 3.091, 4.193], [0.114, 7.994, 3.761], [5.1, 10.324, 9.717], [10.218, 1.995, 7.387], [5.194, 5.215, 8.553], [0.838, 5.938, 0.128], [5.002, 6.138, 6.139], [0.234, 1.602, 9.965], [3.499, 5.004, 0.332], [4.578, 7.349, 1.361], [8.689, 1.7, 4.89], [2.212, 9.163, 3.004], [6.689, 0.514, 5.633], [1.297, 6.866, 5.588], [8.529, 6.474, 0.387], [7.598, 9.98, 8.491], [4.753, 0.307, 7.347], [1.634, 3.842, 8.965], [3.658, 0.31, 4.953], [5.597, 2.604, 8.881], [1.908, 9.603, 7.061], [2.96, 1.375, 2.513], [3.501, 7.332, 4.63], [7.034, 8.606, 1.342], [5.676, 1.933, 3.385], [0.205, 8.172, 8.567], [5.295, 9.081, 4.031], [7.401, 6.771, 7.879], [4.509, 4.71, 2.88], [8.367, 9.842, 3.281], [8.842, 3.235, 2.133], [9.117, 9.075, 5.866], [7.597, 1.092, 0.923], [2.499, 2.056, 6.92], [4.607, 2.696, 1.088], [6.752, 4.844, 1.413], [8.921, 6.171, 5.471], [2.136, 6.255, 2.591], [4.609, 9.757, 1.728], [2.779, 1.525, 9.459], [2.974, 7.043, 7.811], [2.674, 8.802, 9.887], [6.268, 6.864, 3.508], [9.963, 5.299, 7.727], [5.439, 7.979, 9.12]], "Zn": [[3.08, 5.337, 8.781], [7.423, 2.183, 2.692], [10.12, 7.608, 0.005], [9.025, 8.99, 7.827], [6.598, 2.49, 5.191], [7.113, 7.341, 9.933], [5.614, 1.028, 0.985], [5.411, 4.19, 0.066], [0.735, 4.959, 6.161], [0.23, 9.903, 3.244], [2.765, 3.111, 0.36], [9.065, 4.372, 4.01]]}}, "run_times": ["melt and quench on the learned potential PET-MAD-S 1.6 (with VASP's single points, to correct its pressure), 6 runs (100 to 102 atoms): 4,156 to 5,986 s each on 4 vCPUs (AMD EPYC, Intel Xeon).", "r²SCAN+rVV10 relaxation in VASP, 6 runs (100 to 102 atoms): 501 to 1,098 s each on 16 vCPUs (AMD EPYC, Intel Xeon).", "r²SCAN response to a field in VASP, 4 runs (100 to 102 atoms): 1,150 to 2,281 s each on 16 vCPUs (AMD EPYC).", "r²SCAN+rVV10 force constants in VASP, 4 runs (100 to 102 atoms): 1,065 to 1,256 s each on 16 vCPUs (AMD EPYC, Intel Xeon).", "r²SCAN+rVV10 elastic constants in VASP, 6 runs (100 to 102 atoms): 1,490 to 3,148 s each on 16 vCPUs (AMD EPYC, Intel Xeon).", "HSE06 levels in VASP, 4 runs (100 to 102 atoms): 110 to 272 s each on 16 vCPUs (AMD EPYC, Intel Xeon).", "r²SCAN optical spectrum in VASP, 4 runs (100 to 102 atoms): 599 to 802 s each on 16 vCPUs (AMD EPYC)."]}